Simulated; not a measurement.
{"formula": "Ti", "space_group": "Ibam", "property": "optical response and colour of a metal", "method": {"name": "r²SCAN", "program": "dft", "known_error": "In our tests on 21 metals, its reflectance near 633 nm missed the measured one by 4 percentage points in the median, but by 19 to 28 in copper, TiN and AuAl₂, and in an earlier test by 38 in VN."}, "notes": ["The spectrum is that of independent particles, without local fields or spin–orbit coupling. The free electrons' damping isn't calculated, but taken as 0.1 eV. The transitions between bands are smeared by 0.1 eV, and their lifetimes, which would smooth peaks and dips, are left out.", "A reflectance is a flat surface's at normal incidence, and the colour is that of its mirror reflection in daylight. They and ε are means over polarisations. The film is free-standing and has that mean ε, and the sunlight is AM1.5G. The sphere is far smaller than the wavelength, and a value for a range is a mean over photon energy.", "The lowest plasmon is taken as the first energy at which ε₁ rises through zero with an ε₂ under 2, or under 5 if that zero is sharp. The strongest peak of energy loss can lie far higher. Over 8 eV ε₁ often grazes zero, so the plasmon can be many eV wide, and another zero could have counted. Its energy hasn't been tested against measurement."], "caution": "The crystal's structure or ground state is in some doubt; see the notes after the results.", "values": {"unscreened_plasma_energy_of_free_electrons_eV": 2.18, "least_unscreened_plasma_energy_over_polarisations_eV": 1.68, "polarisation_of_plasmon_and_onset": "along b", "lowest_plasmon_eV": 9.37, "interband_onset_eV": null, "reflectance_percent": {"450 nm": 58, "550 nm": 60, "633 nm": 60, "650 nm": 61}, "permittivity_at_633_nm": {"ε1": 0.39, "ε2": 32}, "interband_ε2": {"0.5 eV": 64, "0.75 eV": 41, "1 eV": 36, "1.25 eV": 33, "1.5 eV": 37, "2 eV": 32, "3 eV": 20, "5 eV": 7.2}, "colour_CIELAB": {"L*": 82, "a*": 1, "b*": 2, "C*": 2}, "sunlight_absorbed_by_an_opaque_piece_percent": 40, "daylight_through_a_10_nm_film_percent": 16, "width_of_hyperbolic_range_eV": 0.0, "absorption_of_a_small_sphere_in_water_um2_per_um3": {"400 to 700 nm": 11, "700 to 1350 nm": 3.5}, "mean_interband_ε2_from_800_to_2500_nm": 40}, "measured": ["Measured on Ti (P63/mmc): plasma energy 2.52 eV (Drude fit by eye to infrared optical constants)."], "structure": {"cell": {"a": 4.993, "b": 7.47, "c": 5.565}, "sites": [["Ti", "4a", 0, 0, 0.25], ["Ti", "8j", 0.0869, 0.323, 0]], "relaxed_in": "r²SCAN", "starting_structure": "a calculated one from the Open Quantum Materials Database"}, "ground_state": {"method": "r²SCAN", "program": "dft", "energy_above_hull_meV_per_atom": 12, "magnetic_order": "none"}, "notes_on_the_results": {"notes": ["The free electrons' plasma energy is 2.18 eV (1.7 along a, 2.5 along b and 2.3 along c). The plasmon is given for light polarised along b, where the crystal conducts best. That polarisation's ε₁ first rises through zero at 0.72 eV, but with an ε₂ of 39 that is too damped to count as a plasmon. The lowest zero that is sharp, or has little loss, is the plasmon at 9.37 eV. By axis, the lowest plasmons are: 6.58 eV along a, none under 8 eV (a zero at 0.72 eV is too damped) along b and none under 8 eV (a zero at 0.25 eV is too damped) along c.", "Up to 8 eV, the mean ε₂ of the transitions between bands has a local peak of 6.9 at 6.9 eV. For light polarised along b, the ε₂ of the transitions between bands is already over 1 at 0.3 eV, the lowest energy that is looked at, so no onset is given. A clear window, in which it stays under 1 just above the plasmon, is looked for only where the plasmon lies under 5 eV.", "At 633 nm, by axis, ε is −2.9 + 35i along a, −0.13 + 35i along b and 4.1 + 26i along c. Depending on the polarisation, it reflects 64% along a, 62% along b and 56% along c, a contrast of 8 points.", "The absorption of a small sphere of it in water has no strong, clear peak between 0.5 and 5 eV, but rises to 60 μm² per μm³ by 5 eV. The sphere's plasmon needs ε₁ near −3.5 and a small ε₂.", "From 0.3 eV, the lowest energy that is looked at, to 0.93 eV, ε₁ is negative for one polarisation and positive for another, and that is the widest of several such stretches. But to count as hyperbolic it has to be larger in size than ε₂ in both, and no such range is 0.05 eV wide. Within that stretch it comes nearest at 0.41 eV, where ε is 25 + 55i along a, −37 + 85i along b and 29 + 82i along c.", "The remaining notes are on the crystal's structure and ground state.", "The crystal lies 12 meV per atom above another structure of this formula, one from the Materials Project in space group P6/mmm."]}, "run_times": {"this_property": ["r²SCAN single point with independent-particle optics (6 atoms, 576 k-points, 288-point k-mesh for the optics, 99 bands, k·p interpolation between the k-points): 97 s on 4 vCPUs (Intel Xeon)."]}}